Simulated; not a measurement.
{"formula": "SrAg2NiF6", "space_group": "P2_1/c", "property": "band gap", "method": {"name": "HSE06, without phonons or spin–orbit coupling", "program": "dft", "known_error": "In our tests on 44 magnetic insulators of 3d metals, HSE06 missed the measured gap, mostly an edge of absorption, by 0.7 eV on average, and was usually too wide."}, "notes": ["The least direct gap is taken within one spin.", "Excitations within a partly filled d shell can absorb light far below this gap.", "The remaining notes are on the crystal's structure and ground state.", "r²SCAN+U can choose the wrong magnetic order, or give one to a crystal that really has none."], "caution": "The crystal's structure or ground state is in some doubt; see the notes after the results.", "structure": {"cell": {"a": 5.79, "b": 5.989, "c": 10.022, "beta": 123.95}, "sites": [["Ag", "4e", 0.2725, 0.059, 0.7518], ["Sr", "2a", 0, 0, 0], ["Ni", "2d", 0.5, 0, 0.5], ["F", "4e", 0.1535, 0.0567, 0.277], ["F", "4e", 0.2845, 0.6786, 0.0626], ["F", "4e", 0.4025, 0.2217, 0.072]], "relaxed_in": "r²SCAN+U (U = 2.4 eV on Ni)", "starting_structure": "a calculated one from the Alexandria database"}, "values": {"band_gap_eV": 3.99, "gap_type": "between opposite spins", "valence_top_at": "Γ", "conduction_bottom_at": "Γ", "least_direct_gap_eV": 4.01, "least_direct_gap_at": "Γ", "sizes_of_the_largest_moments_within_atomic_spheres_μB": {"Ni": 1.76}}, "ground_state": {"method": "r²SCAN+U", "program": "dft", "energy_above_hull_meV_per_atom": 62, "band_gap_eV": 2.52, "magnetic_order": "ferromagnetic", "kind_of_order_is_decided_in_this_method": false}, "notes_on_the_results": {"notes": ["The valence top is in the minority spin, and the conduction bottom in the other.", "The remaining notes are on the crystal's structure and ground state.", "The magnetic order is undecided, since the lowest states are too close to rank with confidence."]}, "run_times": {"this_property": ["HSE06 single point with band energies (20 atoms, 24 k-points, bands at 4 k-points, spin-polarised): 59 s on 16 vCPUs (AMD EPYC)."]}}